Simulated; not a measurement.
{"formula": "Ra2AmB6O12", "space_group": "R-3", "property": "relaxed structure and formation energy", "method": {"name": "r²SCAN", "program": "dft", "known_error": "On compounds of Pa to Cm in our tests, with or without rVV10, it missed over 50 measured formation enthalpies by 0.07 to 0.08 eV per atom and 147 volumes by 2.2% on average."}, "notes": ["DFT took every step of the relaxation. No distortion of lower symmetry was looked for, except any that an order of spins or orbitals brings, so the crystal may be unstable against one.", "The values with spin–orbit coupling rest on a further run, with no atom moved and the spins started along c. All the others leave it out. With Pa to Cm we haven't tested the coupling's effect on the formation energy against measurement, and it can differ much between functionals and between programs.", "The hull is built from a list of measured and predicted phases of these elements, in the same method. Most of those were relaxed by a learned potential and then loosely by DFT, which in a few left the potential's cell as it was.", "In our tests the cohesive energies of Th to Cm missed by up to 1 eV per atom.", "The density takes Am's mass number as 243.", "A label such as O1 counts that element's sites, in the structure's order.", "Our list of phases has no other structure of this formula, so none was compared.", "Nearly all the compounds of Am and Ra from which the hull is built are copies of like elements' compounds, so a missing competing phase is likelier than usual.", "A partly filled 5f shell has several states in r²SCAN, and a calculation can end in one that is up to 0.1 eV per atom above the lowest, with another gap and another ranking of the magnetic orders. In our tests against measurement, r²SCAN bound trivalent americium too weakly, by about 0.8 eV for each Am atom, and tetravalent by 0.4. So it can make americium divalent where it really isn't.", "The moments on americium are the spins alone, without the orbital moment. In trivalent americium, the usual kind, the orbital moment cancels the spin, so americium may really have no moment.", "Radium and americium have no stable isotopes, so this crystal is radioactive.", "r²SCAN can give a metal moments that are too large, or that the real one lacks, and can choose the wrong order."], "caution": "Some of these results are doubtful; see the notes after them.", "structure": {"cell": {"a": 7.341, "c": 18.615}, "sites": [["Ra", "6c", 0, 0, 0.2078], ["Am", "3a", 0, 0, 0], ["B", "18f", 0.0436, 0.2125, 0.581], ["O", "18f", 0.0053, 0.7462, 0.0902], ["O", "18f", 0.0418, 0.2054, 0.4169]], "relaxed_in": "r²SCAN", "before_relaxation": {"source": "a guess, made by putting other elements into another crystal's structure, with its cell estimated from like compounds, by learned potentials and a fit to DFT's volumes", "space_group": "R-3", "cell": {"a": 7.364, "c": 18.302}, "sites": [["Ra", "6c", 0, 0, 0.2068], ["Am", "3a", 0, 0, 0], ["B", "18f", 0.0457, 0.2163, 0.5792], ["O", "18f", 0.0006, 0.7486, 0.0907], ["O", "18f", 0.0437, 0.2089, 0.4193]]}}, "values": {"formation_energy_eV_per_atom": -2.822, "energy_above_hull_meV_per_atom": 17, "cohesive_energy_eV_per_atom": 6.46, "band_gap_eV": 0.0, "states_at_fermi_level_per_eV_per_atom": null, "unenhanced_sommerfeld_coefficient_mJ_per_K2_per_mol_of_atoms": null, "density_g_per_cm3": 5.46, "volume_Å3_per_atom": 13.79, "magnetic_order": "ferromagnetic", "kind_of_order_is_decided_in_this_method": false, "net_moment_μB_per_formula_unit": 7.0, "formation_energy_with_spin_orbit_eV_per_atom": -2.812, "band_gap_with_spin_orbit_eV": 0.0, "states_at_fermi_level_with_spin_orbit_per_eV_per_atom": null, "dimensions_of_bonding": 3, "is_polar": false, "nearest_neighbours_Å": {"B–O": 1.32, "Am–O": 2.52, "Ra–O": 2.87}, "neighbours": {"Ra": "9 O (3 at 2.87, 3 at 2.89 and 3 at 3.07 Å)", "Am": "6 O at 2.52 Å [AmO₆ octahedron, angles 81 to 99°]", "B": "3 O (1 at 1.32, 1 at 1.40 and 1 at 1.41 Å)", "O1": "1 B at 1.32 Å, 1 Am at 2.52 Å and 2 Ra at 2.87 and 2.89 Å", "O2": "2 B at 1.40 and 1.41 Å (123° apart) and 1 Ra at 3.07 Å"}, "shortest_distances_of_other_pairs_Å": {"Ra–B": 3.38, "Ra–Am": 3.87}, "lowest_mixture_of_other_formulas": [{"formula": "RaB2O4", "space_group": "R-3c", "share_of_atoms": 0.582, "formation_energy_eV_per_atom": -2.853, "structure_is_by_analogy": true}, {"formula": "AmBO3", "space_group": "Cmcm", "share_of_atoms": 0.227, "formation_energy_eV_per_atom": -3.038, "structure_is_by_analogy": true}, {"formula": "Ra2B10O17", "space_group": "P-1", "share_of_atoms": 0.175, "formation_energy_eV_per_atom": -2.749, "structure_is_by_analogy": true}, {"formula": "AmB6", "space_group": "Pm-3m", "share_of_atoms": 0.016, "formation_energy_eV_per_atom": -0.5, "structure_is_by_analogy": true}], "energy_above_that_mixture_meV_per_atom": 17}, "notes_on_the_results": {"notes": ["Through its 9 O, Ra shares a face with 1 Am, edges with 3 Ra and 3 B, and corners with 3 Am and 6 B. Through its 6 O, Am shares faces with 2 Ra, and corners with 6 Ra and 6 B. Through its 3 O, B shares an edge with 1 Ra, and corners with 2 Ra, 1 Am and 2 B (B–O–B 123°).", "The formation energy is relative to bcc Ra, distorted double hcp Am (antiferromagnetic in r²SCAN, unlike the real metal), α-rhombohedral B and O₂ molecules.", "The relaxed crystal is itself among the listed phases, one built by analogy with a form of Ba₂CaB₆O₁₂.", "The magnetic order is undecided, since the lowest states are too close to rank with confidence. The spins lie 7.3 Å or more apart and hardly couple, so they would be paramagnetic at all but the lowest temperatures.", "It has no gap, as the valence and conduction bands overlap, by at least 0.04 eV. r²SCAN puts the filled 5f levels of americium too high and the empty ones too low, which can close a gap, and then makes its magnetic order unreliable. Such salts are usually insulators, so the real crystal may well have a gap.", "With spin–orbit coupling it has no gap, as the valence and conduction bands, of both spins together, overlap by at least 0.04 eV. Without it there is none, as they overlap by at least 0.04 eV. The two overlaps come from different k-points, so a change in them needn't all be the coupling's.", "No value is given for the states at the Fermi level or the Sommerfeld coefficient, since the states vary too steeply with energy there for an average to describe them."]}, "run_times": {"relaxation_and_ground_state": ["r²SCAN single point (21 atoms, 3×3×3 k-mesh, spin-polarised): 58 s on 4 vCPUs (Intel Xeon).", "r²SCAN single point, 9 runs (spin-polarised): from 17 s (21 atoms, 4×4×4 k-mesh, light settings) to 82 s (42 atoms, 64 k-points, light settings) on 16 vCPUs (Intel Xeon), summing to 6.7 min.", "r²SCAN relaxation, 3 runs (21 atoms, spin-polarised): from 3.6 min (5×5×5 k-mesh, 9 steps) to 9.2 min (5×5×5 k-mesh, 12 steps) on 16 vCPUs (Intel Xeon), summing to 18 min.", "r²SCAN single point with band energies, 4 runs (21 atoms, 7×7×7 k-mesh, spin-polarised): from 73 s to 2.3 min (both of those: bands at 15 k-points) on 16 vCPUs (Intel Xeon), summing to 7.0 min.", "r²SCAN single point with density of states (21 atoms, 4×4×4 k-mesh, 8×8×8 k-mesh for the density of states, spin-polarised): 21 s on 16 vCPUs (AMD EPYC).", "r²SCAN+SOC single point with density of states (21 atoms, 4×4×4 k-mesh, 8×8×8 k-mesh for the density of states): 5.2 min on 16 vCPUs (Intel Xeon).", "r²SCAN+SOC single point with band energies (21 atoms, 4×4×4 k-mesh, bands at 14 k-points): 2.2 min on 16 vCPUs (Intel Xeon).", "Together these used 11 vCPU-hours."]}}